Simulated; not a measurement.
{"material": "amorphous Sb₁₉Te₄₇S₃₄", "nominal_atomic_percent": {"S": 34.0, "Sb": 19.0, "Te": 47.0}, "how_its_cells_were_made": "A learned potential (a NEP) cooled 6 melts of about 100 atoms (starting temperature 1200 K) at 0.7 K/ps, under 0.3 GPa, and another, PET-MAD, annealed them. VASP, in r²SCAN+rVV10 without spin, then relaxed each glass's atoms and volume at 0 K. The melts were cooled under a load, which was chosen to bring six trial glasses near their measured densities. So fast a quench leaves more disorder than a real glass has, and the composition may really crystallise or unmix.", "cells": 5, "density": {"method": "The volume that VASP's r²SCAN+rVV10 gave after the learned potential's quench.", "known_error": "It was about 4% under the measured density in 32 chalcogenide glasses and films.", "g_per_cm3": 4.92}, "thermal_conductivity": {"method": "Calculated by the harmonic theory of Allen and Feldman, in r²SCAN+rVV10 without spin, by our plane-wave PAW DFT code. That relaxed each cell's atoms again at its volume, to 0.003 eV/Å, and found its force constants by perturbation theory, at 300 eV and Γ. They were interpolated to 4×4×4 wavevectors, with the long-ranged forces of the Born charges. Those forces are left out in cells 1, 2, 3 and 4, and the levels there are smeared by 0.05 eV. A mode's diffusivity sums its couplings to the others by the heat flux, and we gave that sum's delta function a Gaussian's standard deviation of 0.33 to 0.36 meV, which is four spacings of the lower half of the modes. The modes have Bose–Einstein statistics, and the structure is frozen at every temperature. Anharmonicity, the long free paths of sound waves, any electrons' heat and a film's interfaces are left out.", "known_error": "It usually reads low, and it failed its check on changes. For about 35 chalcogenide glasses and films at room temperature, it gave a median of about 0.75 of the measured value, and 0.6 to 1.15 for eight in ten. Most bulk selenides read about 0.7, as did Ge₂Sb₂Te₅, the best-measured film, while one laboratory's films and two Te-rich glasses mostly read high. It followed the changes among bulk Ge–Ga–Se glasses, but among like tellurides it did worse than assuming none. Other temperatures are unchecked, and many such glasses soften or crystallise below 600 K.", "numerical_tests": "In tests on about ten chalcogenide cells, another k-point moved the value at 300 K by up to 4%, and the recommended 500 eV by about 1% at most. Leaving out the Born charges' forces lowered it by 2 to 6%. VASP's force constants, with our own sum, gave 7% more in one cell. Twice the atoms moved GeSe₂'s by −1 ± 3%.", "cautions": ["Some of these results are doubtful; see the notes after them."], "at_300_k_w_per_m_k": 0.151, "its_standard_error_over_the_cells": 0.002, "by_cell_at_300_k_w_per_m_k": {"1": 0.157, "2": 0.149, "3": 0.144, "4": 0.155, "5": 0.148}, "thermal_diffusivity_at_300_k_mm2_per_s": 0.121, "by_temperature_w_per_m_k": {"100 K": 0.138, "150 K": 0.145, "200 K": 0.148, "250 K": 0.15, "300 K": 0.151, "400 K": 0.152, "500 K": 0.152, "600 K": 0.152}, "notes_on_the_results": {"cautions": ["In cells 1 and 3, some interpolated modes away from Γ are imaginary, and are left out.", "In cell 1, halving or doubling the Gaussian changes the value at 300 K by 20%.", "In cell 1, halving or doubling the Gaussian changes the value at 100 K by 22%.", "Cell 2: Its response to a field was very uneven, or off by over 10% by the program's estimate, so it was run again without the field."]}}, "minimum_thermal_conductivity": {"method": "Cahill and Pohl's formula, for comparison, with the speeds of sound from Voigt's averages of VASP's r²SCAN+rVV10 elastic constants. For those a learned potential proposed how the ions follow a strain.", "known_error": "It reads high. For about 35 chalcogenides, the value at 300 K was a median 1.3 times the measured one, and 1.1 to 2.1 for eight in ten. Such cells' Young's moduli average about 14% under the measured ones, so the speeds are probably a little low.", "longitudinal_and_transverse_speeds_km_per_s": [2.18, 1.11], "at_300_k_w_per_m_k": 0.24, "at_high_temperature_w_per_m_k": 0.24}, "thermodynamics": {"method": "Our harmonic sums over the same r²SCAN+rVV10 modes of our DFT code, at constant volume.", "known_error": "They weren't checked against measurements. They leave out anharmonicity, expansion, the glass transition and the configurational entropy.", "heat_capacity_j_per_g_k": {"100 K": 0.194, "150 K": 0.224, "200 K": 0.24, "250 K": 0.248, "300 K": 0.253, "400 K": 0.258, "500 K": 0.261, "600 K": 0.262}, "vibrational_entropy_at_300_k_j_per_k_and_mole_of_atoms": 44.3, "zero_point_energy_mev_per_atom": 24.5}, "vibrations": {"method": "Our sums over the same harmonic r²SCAN+rVV10 modes and Allen–Feldman diffusivities of our DFT code, with the cells pooled. A participation ratio is 1 where all atoms share a mode's energy equally.", "known_error": "They weren't checked against measurements. In four cells of various glasses, VASP's wavenumbers agreed within about 5 cm⁻¹ (root mean square). So small a cell describes the lowest band poorly, and overstates a localised mode's participation ratio.", "columns": ["per cent of the modes", "their mean diffusivity in mm²/s", "per cent of the conductivity at 300 K", "their mean participation ratio at Γ", "per cent of the infrared intensity at Γ, by the Born charges of cell 5"], "by_wavenumber_per_cm": {"0 to 50": [21.0, 0.293, 53.3, 0.41, 4.6], "50 to 100": [27.8, 0.129, 30.9, 0.36, 10.1], "100 to 150": [17.7, 0.057, 8.5, 0.21, 20.2], "150 to 200": [11.7, 0.031, 3.0, 0.13, 9.4], "200 to 250": [3.1, 0.011, 0.3, 0.04, 7.4], "250 to 300": [9.6, 0.036, 2.6, 0.1, 34.8], "300 to 350": [8.6, 0.023, 1.4, 0.09, 13.4], "350 to 400": [0.1, 0.0, 0.0, 0.02, 0.0], "400 to 450": [0.1, 0.0, 0.0, 0.02, 0.0], "450 to 500": [0.3, 0.0, 0.0, 0.02, 0.0]}}, "notes_on_the_results": {"remarks": ["One melt gave no relaxation. The relaxation stalled."]}, "run_times": ["r²SCAN+rVV10 relaxation, perturbation theory and Allen–Feldman sums in our DFT code, 4 runs (97 to 103 atoms): 622 to 1,015 s each on 16 vCPUs (AMD EPYC).", "r²SCAN+rVV10 relaxation, perturbation theory with a field and Allen–Feldman sums in our DFT code, 2 runs (97 to 103 atoms): 779 to 954 s each on 16 vCPUs (AMD EPYC)."]}